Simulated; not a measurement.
{"formula": "TiCrC2", "space_group": "P6_3/mmc", "property": "surface energy and work function", "of": {"face": "(1 0 -1 0)", "termination": "Cr (out of CrC2), with 2 C (out of CrC2) at 0.85 Å and 2 Ti at 1.70 Å beneath it as cut"}, "method": {"name": "r²SCAN on a slab", "program": "dft"}, "notes": ["The cut isn't flat, but goes round some atoms.", "The slab is bare and stoichiometric. A learned potential (PET-OMat) chose its cut and starting positions, from which r²SCAN relaxed it.", "The remaining notes are on the crystal's structure and ground state.", "r²SCAN puts the magnetic metals Cr, Fe and Co too low in energy beside many of their compounds, so one that has been made can seem unstable, most of all where that element is among its competing phases."], "caution": "Some of these results are doubtful; see the notes after them.", "structure": {"cell": {"a": 2.941, "c": 9.715}, "sites": [["Ti", "2a", 0, 0, 0], ["Cr", "2c", "1/3", "2/3", 0.25], ["C", "4f", "1/3", "2/3", 0.6326]], "relaxed_in": "r²SCAN", "starting_structure": "a calculated one from the Alexandria database", "slab": {"atoms": 64, "thickness_A": 10.2, "surface_cell": {"a": 5.89, "b": 9.72, "gamma": 90.0}}}, "values": {"surface_energy_J_per_m2": null, "work_function_eV": null}, "ground_state": {"method": "r²SCAN", "program": "dft", "energy_above_hull_meV_per_atom": 60, "magnetic_order": "antiferromagnetic"}, "notes_on_the_results": {"notes": ["Those differ slightly, which adds to the error of any difference between the runs, and can by itself fail a check.", "The slab, or the cell that it's set against, may not have kept the crystal's state of spins and orbitals. So its figures are unreliable, and none is given as a value.", "The cut breaks 28.0 Ti–Cr (2.96 Å), 14.0 Cr–C (2.04 Å), 14.0 Cr–Cr (2.94 Å), 14.0 Ti–C (2.13 Å) and 14.0 Ti–Ti (2.94 Å) bonds per nm², for the two new faces together.", "The remaining notes are on the crystal's structure and ground state.", "DFT often gives a metal weak moments that the real one lacks, so this one's may not be real."], "on_the_method": {"known_error": "None applies, since it gives no value."}}, "run_times": {"this_property": ["The learned potential PET-OMat, first guess at the structure, which DFT may not use (32 atoms): 11 s on 4 vCPUs (Intel Xeon).", "The learned potential PET-OMat, screening and relaxations of candidate slabs, 5 runs: from 13 s (at most 96 atoms) to 3.1 min (at most 164 atoms, 1 face) on 16 vCPUs (AMD EPYC), summing to 7.7 min.", "r²SCAN relaxation in a fixed cell (64 atoms, 28 k-points, spin-polarised, cell with vacuum, 6 steps): 14 min on 16 vCPUs (AMD EPYC).", "r²SCAN single point, 2 runs (spin-polarised): 5 s (64 atoms, 60 k-points, cell with vacuum) and 6 s (32 atoms, 780 k-points) on one H100 GPU.", "r²SCAN relaxation in a fixed cell, with its SCF unconverged (160 atoms, 14 k-points, spin-polarised, cell with vacuum): 67 min on 32 vCPUs (AMD EPYC).", "r²SCAN relaxation in a fixed cell, with its SCF unconverged (160 atoms, 14 k-points, spin-polarised, cell with vacuum): 10 min on one H100 GPU.", "r²SCAN relaxation in a fixed cell, out of memory (160 atoms, 14 k-points, spin-polarised, cell with vacuum): 8 s on 32 vCPUs (AMD EPYC).", "r²SCAN relaxation in a fixed cell, 4 runs (spin-polarised, cell with vacuum): from 3.1 min (64 atoms, 56 k-points, 6 steps) to 16 min (160 atoms, 14 k-points, 6 steps) on 16 vCPUs (AMD EPYC), summing to 41 min.", "r²SCAN single point, 6 runs (spin-polarised): from 1.8 min (32 atoms, 770 k-points) to 19 min (160 atoms, 30 k-points, cell with vacuum) on 16 vCPUs (AMD EPYC), summing to 47 min.", "Together these used 65 vCPU-hours and 10 min of an H100.", "These runs were for 6 cuts of its faces together."]}}